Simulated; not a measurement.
{"formula": "BaAu2GeSeS3", "space_group": "P1", "property": "band gap under pressure", "method": {"name": "r²SCAN+rVV10, from cells of slightly less and more volume with the shape and atoms relaxed, at 0 K", "program": "dft", "known_error": "In our tests of r²SCAN on nine mostly stiff crystals without moments, the gap's dE/d ln V was on average 1.0 eV from the measured one and its dE/dP 7 meV per GPa, though a soft crystal's error per GPa can be many times that."}, "notes": ["The slopes leave out spin–orbit coupling, which can change them."], "caution": "The crystal's structure or ground state is in some doubt; see the notes after the results.", "values": {"gap_slope_with_pressure_meV_per_GPa": -133, "gap_slope_with_log_volume_eV": 4.58, "least_direct_gap_slope_with_log_volume_eV": 5.08, "hydrostatic_bulk_modulus_GPa": 34.4}, "structure": {"cell": {"a": 6.446, "b": 6.433, "c": 6.47, "alpha": 77.91, "beta": 59.81, "gamma": 61.16}, "sites": [["Ba", "1a", 0, 0, 0], ["Au", "1a", 0.4932, 0.3255, 0.6812], ["Au", "1a", 0.5015, 0.6955, 0.3339], ["Ge", "1a", 0.9923, 0.502, 0.512], ["Se", "1a", 0.3791, 0.4968, 0.1607], ["S", "1a", 0.0283, 0.5038, 0.8389], ["S", "1a", 0.6373, 0.8373, 0.5223], ["S", "1a", 0.9596, 0.1734, 0.5017]], "relaxed_in": "r²SCAN+rVV10", "starting_structure": "a calculated one from the Open Quantum Materials Database"}, "ground_state": {"method": "r²SCAN+rVV10", "program": "dft", "energy_above_hull_meV_per_atom": 32, "band_gap_eV": 0.97, "band_gap_with_spin_orbit_eV": 0.92, "magnetic_order": "none"}, "notes_on_the_results": {"notes": ["With 2% less and more volume (steps of 0.02 in ln V), and the shape and atoms relaxed, the pressure changes by +0.72 and −0.65 GPa, which is a bulk modulus of 34.4 GPa. Each 1% of volume changes a by 0.07%, b by 0.32% and c by 0.43%, and the angles too.", "The r²SCAN+rVV10 gap changes by −94 meV when squeezed and by +90 meV when stretched, so dE/d ln V is 4.58 eV and dE/dP is −133.1 meV per GPa.", "The least direct gap changes by −103 meV when squeezed and by +101 meV when stretched, so its dE/d ln V is 5.08 eV and its dE/dP is −147.7 meV per GPa.", "The remaining notes are on the crystal's structure and ground state.", "At its size, the gap in r²SCAN+rVV10 is typically 20 to 40% too narrow, by our tests, and can be under half the real one."]}, "run_times": {"this_property": ["r²SCAN+rVV10 relaxation in a fixed cell, 11 runs (8 atoms, 6×6×6 k-mesh): from 14 s (2 steps) to 50 s (5 steps) on 16 vCPUs (AMD EPYC), summing to 6.3 min.", "r²SCAN+rVV10 single point with band energies, 3 runs (8 atoms): from 13 s (4×4×4 k-mesh, bands at 119 k-points) to 21 s (5×5×5 k-mesh, bands at 106 k-points) on 16 vCPUs (AMD EPYC), summing to 51 s.", "Together these used 1.9 vCPU-hours."]}}